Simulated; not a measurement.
{"material": "amorphous Si₆₅La₃₅ oxynitride with 55% N", "nominal_atomic_percent": {"La": 14.4, "N": 32.38, "O": 26.49, "Si": 26.73}, "how_its_cells_were_made": "The learned potential PET-MAD-S 1.6 cooled 6 melts of about 100 atoms (starting temperature 3700 to 4100 K) at 81 to 91 K/ps, with its pressure corrected to DFT's, to 45% of their starting temperature, and then to 300 K in a few ps. VASP, in r²SCAN+rVV10 without spin, then relaxed each glass's atoms and volume at 0 K. Springs kept the hot anions from pairing. So fast a quench leaves more disorder than a real glass has, and the composition may really crystallise or unmix.", "cells": 6, "density": {"method": "The volume that VASP's r²SCAN+rVV10 gave after the learned potential's quench.", "known_error": "It was 4% from the measured density (root mean square) in 45 oxide glasses and dense films.", "g_per_cm3": 4.4}, "thermal_conductivity": {"method": "Calculated by the harmonic theory of Allen and Feldman, in r²SCAN+rVV10 without spin, by our plane-wave PAW DFT code. That relaxed each cell's atoms again at its volume, to 0.003 eV/Å, and found its force constants by perturbation theory, at 500 eV and Γ. They were interpolated to 4×4×4 wavevectors, with the long-ranged forces of the Born charges. A mode's diffusivity sums its couplings to the others by the heat flux, and we gave that sum's delta function a Gaussian's standard deviation of 1.4 meV, which is four spacings of the lower half of the modes. The modes have Bose–Einstein statistics, and the structure is frozen at every temperature. Anharmonicity, the long free paths of sound waves, any electrons' heat and a film's interfaces are left out.", "known_error": "It usually reads low, and it failed its check on films. For about 55 bulk oxide glasses at room temperature, it gave a median 0.8 of the measured value, and 0.65 to 1.1 for eight in ten. About a quarter of those were measured as diffusivities, which we multiplied by our own heat capacities. For 19 oxide and nitride films the median was 0.8 too, but that range was 0.5 to 1.6, and it predicted the changes between one laboratory's films no better than assuming none. In–Zn and In–Ga–Zn oxides read 0.45 to 0.75, and no oxide of Hf or Zr could be checked. Other temperatures are nearly unchecked, and the cold values can be much lower still, as Si₃N₄'s was at 100 K.", "numerical_tests": "In tests on three to fourteen oxide cells each, other k-points, a higher cutoff or HSE06 moved the value at 300 K by under 2%. Twice the atoms moved Al₂O₃'s by 2%, and SiO₂'s by −1 ± 8%. VASP's force constants, with our own sum, agreed within 3% in two cells.", "at_300_k_w_per_m_k": 0.715, "its_standard_error_over_the_cells": 0.01, "by_cell_at_300_k_w_per_m_k": {"1": 0.763, "2": 0.709, "3": 0.708, "4": 0.671, "5": 0.687, "6": 0.752}, "thermal_diffusivity_at_300_k_mm2_per_s": 0.363, "by_temperature_w_per_m_k": {"100 K": 0.339, "150 K": 0.478, "200 K": 0.581, "250 K": 0.658, "300 K": 0.715, "400 K": 0.792, "500 K": 0.839, "600 K": 0.868}}, "minimum_thermal_conductivity": {"method": "Cahill and Pohl's formula, for comparison, with the speeds of sound from Voigt's averages of VASP's r²SCAN+rVV10 elastic constants. For those a learned potential proposed how the ions follow a strain.", "known_error": "For about 75 oxides and nitrides, the value at 300 K was a median 1.0 times the measured one, and 0.7 to 1.6 for eight in ten. Such cells' Young's moduli average about a fifth under the measured ones, so the speeds are probably a tenth low.", "longitudinal_and_transverse_speeds_km_per_s": [5.93, 3.13], "at_300_k_w_per_m_k": 1.0, "at_high_temperature_w_per_m_k": 1.2}, "thermodynamics": {"method": "Our harmonic sums over the same r²SCAN+rVV10 modes of our DFT code, at constant volume.", "known_error": "They weren't checked against measurements. They leave out anharmonicity, expansion, the glass transition and the configurational entropy.", "heat_capacity_j_per_g_k": {"100 K": 0.174, "150 K": 0.262, "200 K": 0.336, "250 K": 0.398, "300 K": 0.448, "400 K": 0.52, "500 K": 0.567, "600 K": 0.598}, "vibrational_entropy_at_300_k_j_per_k_and_mole_of_atoms": 16.5, "zero_point_energy_mev_per_atom": 89.6}, "vibrations": {"method": "Our sums over the same harmonic r²SCAN+rVV10 modes and Allen–Feldman diffusivities of our DFT code, with the cells pooled. A participation ratio is 1 where all atoms share a mode's energy equally.", "known_error": "They weren't checked against measurements. In four cells of various glasses, VASP's wavenumbers agreed within about 5 cm⁻¹ (root mean square). So small a cell describes the lowest band poorly, and overstates a localised mode's participation ratio.", "columns": ["per cent of the modes", "their mean diffusivity in mm²/s", "per cent of the conductivity at 300 K", "their mean participation ratio at Γ", "per cent of the infrared intensity at Γ, by the Born charges of every cell"], "by_wavenumber_per_cm": {"0 to 100": [8.4, 0.545, 19.2, 0.13, 1.1], "100 to 200": [13.9, 0.41, 23.0, 0.28, 5.6], "200 to 300": [12.6, 0.39, 18.4, 0.43, 5.2], "300 to 400": [12.3, 0.375, 15.5, 0.41, 5.6], "400 to 500": [11.5, 0.354, 11.9, 0.4, 8.6], "500 to 600": [7.8, 0.249, 4.8, 0.35, 6.6], "600 to 700": [5.9, 0.157, 1.8, 0.23, 6.1], "700 to 800": [6.7, 0.152, 1.6, 0.2, 14.1], "800 to 900": [7.9, 0.18, 1.7, 0.19, 19.2], "900 to 1000": [7.0, 0.198, 1.3, 0.16, 16.0], "1000 to 1100": [4.2, 0.189, 0.6, 0.09, 8.5], "1100 to 1200": [1.9, 0.087, 0.1, 0.05, 3.4], "1200 to 1300": [0.1, 0.009, 0.0, 0.03, 0.0]}}, "dielectric_response": {"method": "Perturbation theory in r²SCAN+rVV10 by our DFT code, on a shifted 2×2×2 mesh, with the ions' part from the harmonic modes at Γ. One soft mode can dominate that part in a cell, so these are medians over every cell.", "known_error": "These weren't themselves checked against measurements. In 356 oxide cells both constants were a median 2% above those of a method in VASP, whose static constant erred by about 25% against measured oxides. That one was 1.6 to 1.8 times too high for five of nine films with much La or Zr, and only 0.4 to 0.6 of the four highest measured constants, those of Nb₂O₅, SrTa₂O₆, LaLuO₃ and a bismuth borate.", "electronic_dielectric_constant": 4.1, "static_dielectric_constant": 14.7, "mean_born_charges_e": {"La": 4.04, "N": -2.57, "O": -2.24, "Si": 3.14}}, "run_times": ["r²SCAN+rVV10 relaxation, perturbation theory with a field and Allen–Feldman sums in our DFT code, 6 runs (97 to 102 atoms): 470 to 675 s each on 16 vCPUs (AMD EPYC)."]}